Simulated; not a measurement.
{"series": "Monolayers with a vacancy on the site of an anion beside a vacancy on the site of an anion across the layer", "what_changes": "the host", "about": "These values are gathered from the members' own records, and the series may have further members that aren't given here. A pair of members is compared in the methods that have both. The methods disagree on it if two put it in opposite orders, each by more than any stated margin, and it's otherwise too close to tell if one is within that margin. Signs are counted likewise. A percentage is null where the mean size is within the margin. Agreement between methods doesn't show that they're right.", "quantities": [{"quantity": "the neutral defect's formation energy, with every element from its own phase, in eV", "methods_and_checks": ["Plane-wave DFT, of single defects or pairs in free-standing monolayers, in cells of 72 to 252 sites at Γ, with no spin–orbit coupling. Each charge's lowest shape and spin was searched for, and charged cells are corrected to a lone defect. HSE06, r²SCAN+rVV10 and rev-vdW-DF2 are relaxed on their own lattices. The screened hybrid, whose exact exchange follows the sheet's screening, is a single point on HSE06's structure. X_Y is X on a site of Y, v a vacancy, ad an adatom and i an interstitial. The levels missed their lab check, by about 15% of the gap against 12 that were measured on substrates, and ordered those no better than chance. HSE06's type of doping was right in 24 of 26 cases. No formation energy was checked against a measurement."], "members": [{"member": "v_S–v_S(across) in MoS₂", "HSE06": 5.78, "r²SCAN+rVV10": 5.84, "rev-vdW-DF2": 5.58}, {"member": "v_S–v_S(across) in WS₂", "HSE06": 5.94, "r²SCAN+rVV10": 5.97, "rev-vdW-DF2": 5.67}, {"member": "v_Se–v_Se(across) in WSe₂", "HSE06": 5.35, "r²SCAN+rVV10": 5.27, "rev-vdW-DF2": 4.85}, {"member": "v_Se–v_Se(across) in MoSe₂", "HSE06": 5.39, "r²SCAN+rVV10": 5.35, "rev-vdW-DF2": 4.97}, {"member": "v_Te–v_Te(across) in MoTe₂", "HSE06": 4.38, "r²SCAN+rVV10": 4.29, "rev-vdW-DF2": 3.96}, {"member": "v_S–v_S(across) in HfS₂", "note": "A carrier spreads over the cell, so this value depends on the cell's size. In r²SCAN+rVV10 it moves by +0.22 eV from Γ to the zone's boundary.", "HSE06": 8.13, "r²SCAN+rVV10": 8.07, "rev-vdW-DF2": 7.15}, {"member": "v_S–v_S(across) in ZrS₂", "note": "A carrier spreads over the cell, so this value depends on the cell's size. In r²SCAN+rVV10 it moves by +0.30 eV from Γ to the zone's boundary. At the charge 0, r²SCAN+rVV10 has another shape or spin than HSE06, and rev-vdW-DF2 starts from that. At the charge 0 the same atoms were 0.3 eV lower as another defect, in HSE06, which isn't counted.", "HSE06": 7.26, "r²SCAN+rVV10": 7.1, "rev-vdW-DF2": 6.22}, {"member": "v_Se–v_Se(across) in HfSe₂", "note": "A carrier spreads over the cell, so this value depends on the cell's size. In r²SCAN+rVV10 it moves by +0.47 eV from Γ to the zone's boundary.", "HSE06": 7.49, "r²SCAN+rVV10": 7.3, "rev-vdW-DF2": 6.1}, {"member": "v_Se–v_Se(across) in ZrSe₂", "note": "A carrier spreads over the cell, so this value depends on the cell's size. In r²SCAN+rVV10 it moves by +0.45 eV from Γ to the zone's boundary. At the charge 0 the same atoms were 0.4 eV lower as another defect, in HSE06, which isn't counted.", "HSE06": 6.41, "r²SCAN+rVV10": 6.24, "rev-vdW-DF2": 5.11}, {"member": "v_Se–v_Se(across) in PtSe₂", "note": "The defect overlaps its images, so this value depends on the cell's size. In r²SCAN+rVV10 it moves by +0.26 eV from Γ to the zone's boundary.", "HSE06": 4.62, "r²SCAN+rVV10": 4.58, "rev-vdW-DF2": 4.06}, {"member": "v_S–v_S(across) in PtS₂", "HSE06": 4.47, "r²SCAN+rVV10": 4.46, "rev-vdW-DF2": 4.05}, {"member": "v_S–v_S(across) in SnS₂", "note": "The defect bends or strains the whole cell, so its energies depend on the cell's size, and a substrate would change them.", "HSE06": 2.42, "r²SCAN+rVV10": 2.85, "rev-vdW-DF2": 1.99}, {"member": "v_Se–v_Se(across) in SnSe₂", "note": "The defect overlaps its images, so this value depends on the cell's size. In r²SCAN+rVV10 it moves by +0.13 eV from Γ to the zone's boundary. The defect bends or strains the whole cell, so its energies depend on the cell's size, and a substrate would change them.", "HSE06": 1.82, "r²SCAN+rVV10": 2.17, "rev-vdW-DF2": 1.28}, {"member": "v_S–v_S(across) in SnS", "HSE06": 3.96, "r²SCAN+rVV10": 4.14, "rev-vdW-DF2": 3.95}, {"member": "v_Se–v_Se(across) in SnSe", "note": "The defect bends or strains the whole cell, so its energies depend on the cell's size, and a substrate would change them.", "HSE06": 3.81, "r²SCAN+rVV10": 3.8, "rev-vdW-DF2": 3.59}, {"member": "v_S–v_S(across) in GeS", "note": "The defect bends or strains the whole cell, so its energies depend on the cell's size, and a substrate would change them.", "HSE06": 3.57, "r²SCAN+rVV10": 3.64, "rev-vdW-DF2": 3.58}, {"member": "v_Se–v_Se(across) in GeSe", "note": "At the charge 0 the same atoms were 0.2 eV lower as another defect, in HSE06, which isn't counted.", "HSE06": 3.44, "r²SCAN+rVV10": 3.35, "rev-vdW-DF2": 3.24}, {"member": "v_Te–v_Te(across) in WTe₂", "HSE06": 4.1, "r²SCAN+rVV10": 3.95, "rev-vdW-DF2": 3.6}], "agreement": {"margin": 0.1, "all methods": {"on_each_member's_sign": {"agree": 18, "disagree": 0}, "on_each_pair's_order": {"agree": 139, "disagree": 4, "too_close_to_tell": 10}}, "r²SCAN+rVV10 against HSE06": {"on_each_member's_sign": {"agree": 18, "disagree": 0}, "on_each_pair's_order": {"agree": 150, "disagree": 1, "too_close_to_tell": 2}, "mean_difference": 0.00167, "mean_absolute_difference_as_percent_of_the_mean_size": 2.5, "mean_absolute_difference_in_changes_between_members_as_percent_of_their_mean_size": 9.1}, "rev-vdW-DF2 against HSE06": {"on_each_member's_sign": {"agree": 18, "disagree": 0}, "on_each_pair's_order": {"agree": 139, "disagree": 4, "too_close_to_tell": 10}, "mean_difference": -0.522, "mean_absolute_difference_as_percent_of_the_mean_size": 10.7, "mean_absolute_difference_in_changes_between_members_as_percent_of_their_mean_size": 22.3}}}, {"quantity": "the (+1/0) level, in eV above the middle of each method's own gap", "methods_and_checks": ["Plane-wave DFT, of single defects or pairs in free-standing monolayers, in cells of 72 to 252 sites at Γ, with no spin–orbit coupling. Each charge's lowest shape and spin was searched for, and charged cells are corrected to a lone defect. HSE06, r²SCAN+rVV10 and rev-vdW-DF2 are relaxed on their own lattices. The screened hybrid, whose exact exchange follows the sheet's screening, is a single point on HSE06's structure. X_Y is X on a site of Y, v a vacancy, ad an adatom and i an interstitial. The levels missed their lab check, by about 15% of the gap against 12 that were measured on substrates, and ordered those no better than chance. HSE06's type of doping was right in 24 of 26 cases. No formation energy was checked against a measurement."], "members": [{"member": "v_S–v_S(across) in MoS₂", "note": "HSE06's gap is 2.22 eV.", "HSE06": -1.21, "screened hybrid": -1.22, "r²SCAN+rVV10": -1.2}, {"member": "v_S–v_S(across) in WS₂", "note": "No such level was found in or near the gap."}, {"member": "v_Se–v_Se(across) in WSe₂", "note": "No such level was found in or near the gap."}, {"member": "v_Se–v_Se(across) in MoSe₂", "note": "No such level was found in or near the gap."}, {"member": "v_Te–v_Te(across) in MoTe₂", "note": "No such level was found in or near the gap."}, {"member": "v_S–v_S(across) in HfS₂", "note": "HSE06's gap is 2.18 eV. A carrier spreads over the cell, so this is a shallow, band-like level whose depth is mostly set by the cell's size, above all in the screened hybrid. In r²SCAN+rVV10 it moves by +0.03 eV from Γ to the zone's boundary.", "HSE06": 0.82, "screened hybrid": 0.85, "r²SCAN+rVV10": 0.58, "rev-vdW-DF2": 0.39}, {"member": "v_S–v_S(across) in ZrS₂", "note": "HSE06's gap is 2.05 eV. A carrier spreads over the cell, so this is a shallow, band-like level whose depth is mostly set by the cell's size, above all in the screened hybrid. In r²SCAN+rVV10 it moves by +0.05 eV from Γ to the zone's boundary. At the charge 0, r²SCAN+rVV10 has another shape or spin than HSE06, and rev-vdW-DF2 starts from that. At the charge 0 the same atoms were 0.3 eV lower as another defect, in HSE06, which isn't counted.", "HSE06": 0.79, "screened hybrid": 0.76, "r²SCAN+rVV10": 0.58, "rev-vdW-DF2": 0.38}, {"member": "v_Se–v_Se(across) in HfSe₂", "note": "HSE06's gap is 1.36 eV. A carrier spreads over the cell, so this is a shallow, band-like level whose depth is mostly set by the cell's size, above all in the screened hybrid. In r²SCAN+rVV10 it moves by +0.12 eV from Γ to the zone's boundary. At the charge +1, r²SCAN+rVV10 has another shape or spin than HSE06, and rev-vdW-DF2 starts from that.", "HSE06": 0.48, "screened hybrid": 0.5, "r²SCAN+rVV10": 0.3, "rev-vdW-DF2": 0.12}, {"member": "v_Se–v_Se(across) in ZrSe₂", "note": "HSE06's gap is 1.21 eV. A carrier spreads over the cell, so this is a shallow, band-like level whose depth is mostly set by the cell's size, above all in the screened hybrid. In r²SCAN+rVV10 it moves by +0.09 eV from Γ to the zone's boundary. At the charge 0 the same atoms were 0.4 eV lower as another defect, in HSE06, which isn't counted.", "HSE06": 0.42, "screened hybrid": 0.4, "r²SCAN+rVV10": 0.27, "rev-vdW-DF2": 0.15}, {"member": "v_Se–v_Se(across) in PtSe₂", "note": "HSE06's gap is 1.98 eV.", "HSE06": -0.53, "screened hybrid": -0.51, "r²SCAN+rVV10": -0.58, "rev-vdW-DF2": -0.54}, {"member": "v_S–v_S(across) in PtS₂", "note": "HSE06's gap is 2.69 eV.", "HSE06": -0.63, "screened hybrid": -0.67, "r²SCAN+rVV10": -0.73, "rev-vdW-DF2": -0.7}, {"member": "v_S–v_S(across) in SnS₂", "note": "HSE06's gap is 2.52 eV.", "HSE06": -0.04, "screened hybrid": -0.01, "r²SCAN+rVV10": -0.02, "rev-vdW-DF2": -0.13}, {"member": "v_Se–v_Se(across) in SnSe₂", "note": "HSE06's gap is 1.52 eV.", "HSE06": -0.05, "screened hybrid": -0.02, "r²SCAN+rVV10": -0.02, "rev-vdW-DF2": -0.13}, {"member": "v_S–v_S(across) in SnS", "note": "HSE06's gap is 2.23 eV.", "HSE06": -0.27, "screened hybrid": -0.3, "r²SCAN+rVV10": -0.38, "rev-vdW-DF2": -0.29}, {"member": "v_Se–v_Se(across) in SnSe", "note": "HSE06's gap is 1.60 eV. In HSE06 the charge +1 is never the lowest (negative U).", "HSE06": -0.41, "screened hybrid": -0.53, "r²SCAN+rVV10": -0.46, "rev-vdW-DF2": -0.42}, {"member": "v_S–v_S(across) in GeS", "note": "HSE06's gap is 2.46 eV.", "HSE06": -0.78, "screened hybrid": -0.75, "r²SCAN+rVV10": -0.82, "rev-vdW-DF2": -0.67}, {"member": "v_Se–v_Se(across) in GeSe", "note": "HSE06's gap is 1.91 eV. At the charge +1, r²SCAN+rVV10 has another shape or spin than HSE06, and rev-vdW-DF2 starts from that. At the charge 0 the same atoms were 0.2 eV lower as another defect, in HSE06, which isn't counted.", "HSE06": -0.8, "screened hybrid": -0.82, "r²SCAN+rVV10": -0.81, "rev-vdW-DF2": -0.91}, {"member": "v_Te–v_Te(across) in WTe₂", "note": "No such level was found in or near the gap."}], "agreement": {"margin": 0.1, "all methods": {"on_each_member's_sign": {"agree": 11, "disagree": 0, "too_close_to_tell": 2}, "on_each_pair's_order": {"agree": 69, "disagree": 0, "too_close_to_tell": 9}}, "screened hybrid against HSE06": {"on_each_member's_sign": {"agree": 11, "disagree": 0, "too_close_to_tell": 2}, "on_each_pair's_order": {"agree": 71, "disagree": 0, "too_close_to_tell": 7}, "mean_difference": -0.00846, "mean_absolute_difference_as_percent_of_the_mean_size": 5.9, "mean_absolute_difference_in_changes_between_members_as_percent_of_their_mean_size": 6.0}, "r²SCAN+rVV10 against HSE06": {"on_each_member's_sign": {"agree": 11, "disagree": 0, "too_close_to_tell": 2}, "on_each_pair's_order": {"agree": 70, "disagree": 0, "too_close_to_tell": 8}, "mean_difference": -0.0831, "mean_absolute_difference_as_percent_of_the_mean_size": 16.6, "mean_absolute_difference_in_changes_between_members_as_percent_of_their_mean_size": 14.0}, "rev-vdW-DF2 against HSE06": {"on_each_member's_sign": {"agree": 10, "disagree": 0, "too_close_to_tell": 2}, "on_each_pair's_order": {"agree": 60, "disagree": 0, "too_close_to_tell": 6}, "mean_difference": -0.146, "mean_absolute_difference_as_percent_of_the_mean_size": 32.7, "mean_absolute_difference_in_changes_between_members_as_percent_of_their_mean_size": 29.2}}}, {"quantity": "the (0/-1) level, in eV above the middle of each method's own gap", "methods_and_checks": ["Plane-wave DFT, of single defects or pairs in free-standing monolayers, in cells of 72 to 252 sites at Γ, with no spin–orbit coupling. Each charge's lowest shape and spin was searched for, and charged cells are corrected to a lone defect. HSE06, r²SCAN+rVV10 and rev-vdW-DF2 are relaxed on their own lattices. The screened hybrid, whose exact exchange follows the sheet's screening, is a single point on HSE06's structure. X_Y is X on a site of Y, v a vacancy, ad an adatom and i an interstitial. The levels missed their lab check, by about 15% of the gap against 12 that were measured on substrates, and ordered those no better than chance. HSE06's type of doping was right in 24 of 26 cases. No formation energy was checked against a measurement."], "members": [{"member": "v_S–v_S(across) in MoS₂", "note": "HSE06's gap is 2.22 eV.", "HSE06": 0.62, "screened hybrid": 0.65, "r²SCAN+rVV10": 0.63, "rev-vdW-DF2": 0.67}, {"member": "v_S–v_S(across) in WS₂", "note": "HSE06's gap is 2.36 eV.", "HSE06": 0.73, "screened hybrid": 0.73, "r²SCAN+rVV10": 0.73, "rev-vdW-DF2": 0.73}, {"member": "v_Se–v_Se(across) in WSe₂", "note": "HSE06's gap is 2.08 eV.", "HSE06": 0.6, "screened hybrid": 0.61, "r²SCAN+rVV10": 0.61, "rev-vdW-DF2": 0.61}, {"member": "v_Se–v_Se(across) in MoSe₂", "note": "HSE06's gap is 1.98 eV.", "HSE06": 0.48, "screened hybrid": 0.52, "r²SCAN+rVV10": 0.52, "rev-vdW-DF2": 0.56}, {"member": "v_Te–v_Te(across) in MoTe₂", "note": "HSE06's gap is 1.57 eV.", "HSE06": 0.39, "screened hybrid": 0.45, "r²SCAN+rVV10": 0.44, "rev-vdW-DF2": 0.51}, {"member": "v_S–v_S(across) in HfS₂", "note": "No such level was found in or near the gap."}, {"member": "v_S–v_S(across) in ZrS₂", "note": "No such level was found in or near the gap."}, {"member": "v_Se–v_Se(across) in HfSe₂", "note": "No such level was found in or near the gap."}, {"member": "v_Se–v_Se(across) in ZrSe₂", "note": "No such level was found in or near the gap."}, {"member": "v_Se–v_Se(across) in PtSe₂", "note": "HSE06's gap is 1.98 eV.", "HSE06": 0.36, "screened hybrid": 0.43, "r²SCAN+rVV10": 0.49, "rev-vdW-DF2": 0.55}, {"member": "v_S–v_S(across) in PtS₂", "note": "HSE06's gap is 2.69 eV.", "HSE06": 0.51, "screened hybrid": 0.53, "r²SCAN+rVV10": 0.62, "rev-vdW-DF2": 0.66}, {"member": "v_S–v_S(across) in SnS₂", "note": "HSE06's gap is 2.52 eV.", "HSE06": 1.47, "screened hybrid": 1.44, "r²SCAN+rVV10": 1.32}, {"member": "v_Se–v_Se(across) in SnSe₂", "note": "No such level was found in or near the gap."}, {"member": "v_S–v_S(across) in SnS", "note": "HSE06's gap is 2.23 eV.", "HSE06": 0.52, "screened hybrid": 0.38, "r²SCAN+rVV10": 0.51, "rev-vdW-DF2": 0.6}, {"member": "v_Se–v_Se(across) in SnSe", "note": "HSE06's gap is 1.60 eV.", "HSE06": 0.33, "screened hybrid": 0.3, "r²SCAN+rVV10": 0.24, "rev-vdW-DF2": 0.33}, {"member": "v_S–v_S(across) in GeS", "note": "HSE06's gap is 2.46 eV.", "HSE06": 0.63, "screened hybrid": 0.44, "r²SCAN+rVV10": 0.55, "rev-vdW-DF2": 0.56}, {"member": "v_Se–v_Se(across) in GeSe", "note": "HSE06's gap is 1.91 eV. At the charge 0 the same atoms were 0.2 eV lower as another defect, in HSE06, which isn't counted.", "HSE06": 0.48, "screened hybrid": 0.37, "r²SCAN+rVV10": 0.48, "rev-vdW-DF2": 0.51}, {"member": "v_Te–v_Te(across) in WTe₂", "note": "HSE06's gap is 1.53 eV.", "HSE06": 0.56, "screened hybrid": 0.58, "r²SCAN+rVV10": 0.57, "rev-vdW-DF2": 0.58}], "agreement": {"margin": 0.1, "all methods": {"on_each_member's_sign": {"agree": 13, "disagree": 0}, "on_each_pair's_order": {"agree": 30, "disagree": 0, "too_close_to_tell": 48}}, "screened hybrid against HSE06": {"on_each_member's_sign": {"agree": 13, "disagree": 0}, "on_each_pair's_order": {"agree": 37, "disagree": 0, "too_close_to_tell": 41}, "mean_difference": -0.0192, "mean_absolute_difference_as_percent_of_the_mean_size": 9.8, "mean_absolute_difference_in_changes_between_members_as_percent_of_their_mean_size": 33.4}, "r²SCAN+rVV10 against HSE06": {"on_each_member's_sign": {"agree": 13, "disagree": 0}, "on_each_pair's_order": {"agree": 40, "disagree": 0, "too_close_to_tell": 38}, "mean_difference": 0.00231, "mean_absolute_difference_as_percent_of_the_mean_size": 9.0, "mean_absolute_difference_in_changes_between_members_as_percent_of_their_mean_size": 32.6}, "rev-vdW-DF2 against HSE06": {"on_each_member's_sign": {"agree": 12, "disagree": 0}, "on_each_pair's_order": {"agree": 22, "disagree": 0, "too_close_to_tell": 44}, "mean_difference": 0.055, "mean_absolute_difference_as_percent_of_the_mean_size": 12.9, "mean_absolute_difference_in_changes_between_members_as_percent_of_their_mean_size": 60.3}}}]}